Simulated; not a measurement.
{"case": "Hf in place of Si at the interface of SiO₂ on 4H-SiC(0001)", "method": "The results below are calculated by density functional theory, and not measured. Each follows the name of its functional. The learned potential PET-MAD relaxed 126 starting structures. From its lowest, undistorted sites and displacements of the best, r²SCAN in our DFT code (PAW, 500 eV, Gaussian smearing of 0.1 eV) relaxed 26 to 0.02 eV/Å on a shifted 3×3 k-mesh, and gave the listed sites' values on 6×6. The slab has a dipole correction. Its two ends are held, at the distance that PET-MAD's relaxation or else the clean cell gave, unless r²SCAN's stress across it was over 0.3 GPa and so reset that. HSE06, also in our DFT code, ran on the whole cell at r²SCAN's structures. Its value is its difference from r²SCAN on 3×3, added to r²SCAN's. Taking that on 2×2 instead moves the energies and shifts that are given by up to 0.01 eV. For the lower density, only each region's lowest site, and any undistorted rival of a distorted one, were relaxed again by r²SCAN in a wider cell, with spin where they had it and values on 3×3. The meshes leave a change of under about 0.03 eV between the densities unresolved. A site has spin only where a moment is given. Nothing has spin–orbit coupling.", "check_against_measurements": "This method failed its check against measurements: at Si/SiO₂, r²SCAN missed six segregation energies from silicon's interior by 0.46 eV (root mean square), binding all five donors and acceptors 0.4 to 0.5 eV too weakly, and HSE06 did no better. Four energies that involve the oxide's interior put the dopant 2.5 to 4.6 eV too high there, and five potential steps missed measured changes in the band offset, mostly at unknown densities of dopant, by 1.06 eV, against 0.64 eV for guessing no change. No measurement tested the offsets themselves, which site is lowest, or any interface but SiO₂ on Si and on SiC.", "numerical_checks": "In 13 cases at insulators, r²SCAN single points in VASP came within 0.06 eV of our DFT code's for one segregation energy each and any shift, and a finer k-mesh moved those by up to 0.03 eV. A longer search found one lower site for that energy, of N by 0.18 eV, and a form of Se in Si that only a dense sheet can take.", "limits": "This is one ordered interface at 0 K, with one dopant atom in each cell. It has no steps, dislocations, vacancies, clusters or second phases, which can dominate a real sample, and nothing tests whether so much of the dopant would dissolve.", "interface": "Calculated figures here are r²SCAN's, unless another method is named. The slab has 24 Å of 4H-SiC(0001), at r²SCAN's lattice constant (a = 3.077 Å), under 14 Å of SiO₂. This is its Si face, with no excess carbon. Its top bilayer is turned against the next, so the outer C plane is on a hexagonal site. The oxide strains that face, and stretches some Si–C bonds to 1.95 Å, against 1.89 in the crystal. The crystal is polar, and the clean slab has no carriers to screen that, so an electron's energy in it rises by 0.20 eV/nm towards the oxide. A dopant's carriers can screen this field, which then adds to its shift. The oxide is one small network of SiO₄ tetrahedra, of about 2.3 g/cm³ on average, which stands in for the glass but repeats with the cell. The middle of its widest cage is about 3.1 Å from the nearest atom. No bond dangles, and hydrogen closes both outer faces. The cell has seven Si atoms that bond both to O and to the semiconductor, with which they are counted. They lie in one plane, and each has one O neighbour. It is from 192 networks that were annealed by switching bonds under a model of springs. Of the denser ones, the learned potential PET-MAD picked and annealed four of low energy, and r²SCAN's energies chose among those. A real interface has many local structures, and this is only one. It was relaxed in r²SCAN with its top free, and its outer atoms at both ends are held from then on. Two dozen coolings of 3 ps with PET-MAD, which began at 700 to 1900 K, reached no lower structure (by more than 0.015 eV, once r²SCAN had relaxed the nearest).", "definitions": "The segregation energy is that of the cell with Hf on the lowest site found at the interface, less that with it on the lowest found in one side's interior, both in place of Si. It is negative where the dopant prefers the interface, which reaches from about 3.6 Å under the boundary to 3.6 Å over it. The boundary is the height at which 4H-SiC, below, meets SiO₂. The energies in sites count from that lowest site at the interface. Every cell is neutral and has one dopant, so in an interior too the dopants form a sheet. Its carriers can pass to the other side, 1 to 2 nm away, so that reference isn't a bulk crystal's at a set Fermi level. The shift, or potential step, is the rise that the dopant gives to the bands of SiO₂ against those of 4H-SiC, from the electrostatic potential at each side's deep atoms. It wasn't tried in place of C or O or as an interstitial, where it may lie lower.", "warnings": ["Some of these results are doubtful; see the notes after them."], "dopant_density_in_1e14_per_cm2": 1.74, "segregation_energy_eV": {"from the interior of 4H-SiC": {"r2SCAN": -3.2, "HSE06": -3.3}, "from the interior of SiO₂": {"r2SCAN": null, "HSE06": null}}, "potential_step_eV": {"r2SCAN": -0.65, "HSE06": -0.66}, "lowest_site_at_the_interface": {"relaxed_in": "r2SCAN", "place": "the interface", "sort": "in place of Si", "height_over_the_boundary_A": 2.1, "neighbours": "6 O at 1.94 to 2.72 Å", "replaces_atom": 163, "moved_off_that_site_A": 0.5}, "partition_energy_eV": {"inside SiO₂ less inside 4H-SiC": {"r2SCAN": null, "HSE06": null}}, "at_a_lower_density_in_r2SCAN": {"dopant_density_in_1e14_per_cm2": 0.58, "segregation_energy_eV": {"from the interior of 4H-SiC": -3.24, "from the interior of SiO₂": null}, "potential_step_eV": 0.07, "neighbours_at_the_interface": "5 O at 1.93 to 2.71 Å"}, "sites": [{"relaxed_in": "r2SCAN", "place": "the interior of 4H-SiC", "sort": "in place of Si", "height_over_the_boundary_A": -10.9, "neighbours": "5 C at 2.09 to 3.07 Å and 12 Si at 3.10 to 3.17 Å", "replaces_atom": 57, "counts_as_the_interface": false, "energy_eV": {"r2SCAN": 3.2, "HSE06": 3.3}}, {"relaxed_in": "r2SCAN", "place": "the fifth atomic layer of 4H-SiC", "sort": "in place of Si", "height_over_the_boundary_A": -5.9, "neighbours": "5 C at 2.09 to 3.11 Å and 12 Si at 3.10 to 3.19 Å", "replaces_atom": 32, "counts_as_the_interface": false, "energy_eV": {"r2SCAN": 3.16}}, {"relaxed_in": "r2SCAN", "place": "the third atomic layer of 4H-SiC", "sort": "in place of Si", "height_over_the_boundary_A": -3.2, "neighbours": "4 C at 2.09 to 2.17 Å and 12 Si at 3.04 to 3.26 Å", "replaces_atom": 16, "counts_as_the_interface": true, "energy_eV": {"r2SCAN": 2.93}, "potential_step_eV": {"r2SCAN": -0.07}}, {"relaxed_in": "r2SCAN", "place": "the first atomic layer of 4H-SiC", "sort": "in place of Si", "height_over_the_boundary_A": -0.3, "neighbours": "2 O at 1.98 to 2.95 Å, 3 C at 2.14 to 2.17 Å and 6 Si at 3.06 to 3.20 Å", "replaces_atom": 4, "counts_as_the_interface": true, "energy_eV": {"r2SCAN": 1.24}, "potential_step_eV": {"r2SCAN": -0.23}}, {"relaxed_in": "r2SCAN", "place": "the interface", "sort": "in place of Si", "height_over_the_boundary_A": 1.8, "neighbours": "5 O at 1.94 to 2.55 Å", "replaces_atom": 165, "moved_off_that_site_A": 0.4, "largest_move_of_another_atom_A": 0.8, "counts_as_the_interface": true, "energy_eV": {"r2SCAN": 0.55}, "potential_step_eV": {"r2SCAN": -0.54}}, {"relaxed_in": "r2SCAN", "place": "the interface", "sort": "in place of Si", "height_over_the_boundary_A": 2.1, "neighbours": "6 O at 1.94 to 2.72 Å", "replaces_atom": 163, "moved_off_that_site_A": 0.5, "counts_as_the_interface": true, "energy_eV": {"r2SCAN": 0.0, "HSE06": 0.0}, "potential_step_eV": {"r2SCAN": -0.65, "HSE06": -0.66}}, {"relaxed_in": "r2SCAN", "place": "the interface", "sort": "in place of Si", "height_over_the_boundary_A": 2.4, "neighbours": "5 O at 1.92 to 2.70 Å", "replaces_atom": 166, "counts_as_the_interface": true, "energy_eV": {"r2SCAN": 0.02, "HSE06": 0.01}, "potential_step_eV": {"r2SCAN": 0.24, "HSE06": 0.25}}, {"relaxed_in": "r2SCAN", "place": "the interface", "sort": "in place of Si", "height_over_the_boundary_A": 2.5, "neighbours": "4 O at 1.89 to 1.94 Å", "replaces_atom": 149, "counts_as_the_interface": true, "energy_eV": {"r2SCAN": 0.5}, "potential_step_eV": {"r2SCAN": 0.18}}, {"relaxed_in": "r2SCAN", "place": "the interior of SiO₂", "sort": "in place of Si", "height_over_the_boundary_A": 7.3, "neighbours": "4 O at 1.91 to 1.95 Å", "replaces_atom": 162, "largest_move_of_another_atom_A": 1.2, "counts_as_the_interface": false, "energy_eV": {"r2SCAN": 0.91}, "raises_the_upper_ends_levels_against_the_lowers_by_eV": {"r2SCAN": 0.26}}, {"relaxed_in": "r2SCAN", "place": "the interior of SiO₂", "sort": "in place of Si", "height_over_the_boundary_A": 8.3, "neighbours": "4 O at 1.91 to 1.96 Å", "replaces_atom": 151, "counts_as_the_interface": false, "energy_eV": {"r2SCAN": 0.89, "HSE06": 0.83}, "raises_the_upper_ends_levels_against_the_lowers_by_eV": {"r2SCAN": 0.11}}], "change_in_an_electrons_potential_energy": {"about": "In r²SCAN, with the dopant on that lowest site: the median over the other atoms in slices of 4 Å, against the deep atoms of 4H-SiC.", "height_over_the_boundary_A": [-24, -22, -18, -14, -10, -6, -2, 2, 6, 10, 13], "eV": [0.0, 0.0, 0.0, 0.0, 0.0, 0.0, 0.0, -0.26, -0.68, -0.63, -0.62]}, "why_null": ["For r²SCAN's segregation energy from SiO₂, HSE06's segregation energy from SiO₂, r²SCAN's partition energy, HSE06's partition energy and the lower density's energy from SiO₂: such values for the interior of SiO₂ missed measurements by 2.5 eV or more, so the calculated energies in the oxide are given only in sites."], "structures": {"about": "Cartesian positions in Å, both relaxed in r²SCAN. The doped one has the lowest site at the interface, and began from PET-MAD's relaxed structure. Atoms count from 1.", "cell": [[8.1421, 0.0, 0.0], [-4.0711, 7.0513, 0.0], [0.0, 0.0, 53.0045]], "boundary_z": 31.71, "held_atoms": [127, 128, 129, 130, 131, 132, 133, 134, 135, 136, 137, 138, 139, 140, 141, 142, 143, 144, 145, 146, 147, 152, 155, 157, 167, 168, 169, 184, 185, 192, 200, 204, 209], "clean": ["Si 6.969 1.342 30.853", "Si 3.491 5.376 30.814", "Si 4.032 2.375 30.948", "Si 0.632 6.305 31.010", "Si 1.122 3.301 30.806", "Si 1.724 0.345 30.861", "Si -1.759 4.384 30.957", "C 4.659 4.025 30.287", "C 5.204 0.984 30.384", "C 1.739 4.991 30.256", "C -1.143 6.050 30.363", "C 2.331 2.001 30.229", "C -0.636 3.034 30.238", "C 4.061 7.049 30.206", "Si 4.655 4.021 28.390", "Si 5.217 0.991 28.431", "Si 1.734 5.017 28.373", "Si -1.158 6.041 28.423", "Si 2.328 2.005 28.363", "Si -0.610 3.023 28.366", "Si 4.065 7.046 28.348", "C 6.955 1.336 27.750", "C 3.482 5.356 27.740", "C 4.077 2.340 27.756", "C 0.575 6.373 27.769", "C 1.148 3.343 27.737", "C 1.749 0.322 27.743", "C -1.753 4.376 27.749", "Si 6.964 1.335 25.865", "Si 3.483 5.359 25.859", "Si 4.073 2.342 25.868", "Si 0.574 6.375 25.874", "Si 1.154 3.347 25.859", "Si 1.744 0.324 25.861", "Si -1.752 4.368 25.864", "C 2.317 6.706 25.239", "C 5.812 2.685 25.236", "C 2.902 3.680 25.236", "C 3.487 0.665 25.237", "C -0.006 4.697 25.238", "C 0.572 1.667 25.240", "C -2.916 5.702 25.230", "Si 2.319 6.708 23.346", "Si 5.811 2.682 23.345", "Si 2.903 3.685 23.345", "Si 3.486 0.665 23.345", "Si -0.005 4.697 23.346", "Si 0.575 1.671 23.347", "Si -2.914 5.702 23.342", "C 6.973 1.336 22.711", "C 3.483 5.365 22.710", "C 4.067 2.344 22.709", "C 0.576 6.373 22.709", "C 1.157 3.351 22.713", "C 1.740 0.330 22.710", "C -1.749 4.360 22.709", "Si 6.974 1.337 20.826", "Si 3.484 5.367 20.825", "Si 4.067 2.345 20.825", "Si 0.577 6.374 20.825", "Si 1.158 3.352 20.826", "Si 1.740 0.331 20.825", "Si -1.749 4.360 20.825", "C 4.648 4.024 20.198", "C 5.230 1.002 20.197", "C 1.740 5.031 20.198", "C -1.168 6.039 20.197", "C 2.322 2.009 20.198", "C -0.586 3.016 20.198", "C 4.066 7.046 20.198", "Si 4.649 4.025 18.306", "Si 5.230 1.003 18.306", "Si 1.741 5.032 18.306", "Si -1.167 6.039 18.306", "Si 2.322 2.010 18.306", "Si -0.585 3.017 18.306", "Si 4.067 7.047 18.306", "C 6.975 1.339 17.671", "C 3.486 5.368 17.671", "C 4.067 2.346 17.671", "C 0.578 6.375 17.671", "C 1.159 3.353 17.671", "C 1.741 0.331 17.671", "C -1.748 4.361 17.671", "Si 6.976 1.340 15.786", "Si 3.487 5.369 15.786", "Si 4.068 2.347 15.786", "Si 0.579 6.376 15.786", "Si 1.160 3.354 15.786", "Si 1.742 0.332 15.786", "Si -1.748 4.362 15.786", "C 2.324 6.712 15.158", "C 5.813 2.683 15.159", "C 2.905 3.690 15.159", "C 3.487 0.668 15.159", "C -0.003 4.698 15.158", "C 0.579 1.676 15.158", "C -2.911 5.705 15.159", "Si 2.325 6.714 13.267", "Si 5.814 2.684 13.267", "Si 2.906 3.692 13.267", "Si 3.488 0.670 13.267", "Si -0.002 4.699 13.267", "Si 0.580 1.677 13.267", "Si -2.910 5.706 13.267", "C 6.977 1.341 12.632", "C 3.488 5.370 12.632", "C 4.069 2.348 12.632", "C 0.580 6.378 12.632", "C 1.162 3.356 12.632", "C 1.743 0.334 12.632", "C -1.746 4.363 12.632", "Si 6.978 1.342 10.748", "Si 3.489 5.371 10.748", "Si 4.070 2.349 10.748", "Si 0.581 6.379 10.748", "Si 1.162 3.357 10.748", "Si 1.744 0.335 10.748", "Si -1.746 4.364 10.748", "C 4.652 4.028 10.119", "C 5.233 1.006 10.119", "C 1.744 5.036 10.119", "C -1.164 6.043 10.119", "C 2.326 2.014 10.119", "C -0.582 3.021 10.119", "C 4.070 7.050 10.119", "Si 4.653 4.029 8.230", "Si 5.234 1.007 8.230", "Si 1.745 5.037 8.230", "Si -1.163 6.044 8.230", "Si 2.326 2.015 8.230", "Si -0.582 3.022 8.230", "Si 0.000 0.000 8.230", "C 6.979 1.343 7.600", "C 3.489 5.372 7.600", "C 4.071 2.350 7.600", "C 0.582 6.380 7.600", "C 1.163 3.358 7.600", "C 1.745 0.336 7.600", "C -1.745 4.365 7.600", "H 6.979 1.343 6.500", "H 3.489 5.372 6.500", "H 4.071 2.350 6.500", "H 0.582 6.380 6.500", "H 1.163 3.358 6.500", "H 1.745 0.336 6.500", "H -1.745 4.365 6.500", "Si 2.563 0.728 38.638", "Si -1.927 4.699 34.192", "Si -1.188 3.222 40.634", "Si 5.130 0.750 40.092", "Si 1.075 5.121 44.798", "Si -3.069 6.797 43.094", "Si 3.057 0.269 35.656", "Si 4.075 5.127 45.480", "Si 0.881 3.168 38.466", "Si 5.266 2.321 45.052", "Si 4.109 0.319 43.062", "Si -0.133 2.640 43.527", "Si 6.067 0.109 36.012", "Si -0.469 2.518 35.672", "Si 2.620 5.672 38.613", "Si 2.238 5.508 33.497", "Si -2.927 5.690 40.315", "Si 0.506 1.630 33.084", "Si 3.608 3.040 34.085", "H 4.682 5.982 46.504", "H -0.033 5.369 45.731", "H 5.570 1.345 46.106", "O -1.750 6.455 39.523", "O 4.087 1.193 38.930", "O -1.762 4.517 32.585", "O 0.964 3.048 32.415", "O -1.464 6.823 43.211", "O 4.400 0.659 41.521", "O -0.224 3.769 39.466", "O 3.928 2.509 32.571", "O 2.598 6.550 34.653", "O 0.910 6.026 32.643", "O -2.345 4.309 40.908", "O 1.534 0.516 32.488", "O 0.241 2.743 37.068", "O 2.285 0.479 37.065", "O -1.512 2.813 44.337", "O 4.529 5.576 43.989", "O 0.378 1.120 43.651", "O 2.001 4.269 38.153", "O 3.469 5.469 32.439", "O -3.492 6.573 41.548", "O -0.336 3.011 41.977", "O 0.444 6.744 36.070", "O 4.530 3.593 45.716", "O -1.804 6.224 34.747", "O 2.324 4.043 34.214", "O -0.728 3.915 34.934", "O 4.848 3.941 34.616", "O 3.303 1.703 34.938", "O 1.051 6.228 43.601", "O 7.148 1.357 32.490", "O 2.467 5.239 45.605", "O 0.491 1.647 34.682", "O 6.319 1.827 40.148", "O 2.778 6.615 37.312", "O 4.284 1.660 43.942", "O 1.674 6.361 39.721", "O 1.541 1.866 39.154", "O 4.055 5.384 39.257", "O 6.295 1.707 35.925", "O 0.965 3.634 44.163"], "doped": ["Si 6.912 1.377 30.705", "Si 3.401 5.396 30.693", "Si 3.982 2.399 30.769", "Si 0.510 6.384 30.801", "Si 1.067 3.369 30.642", "Si 1.660 0.380 30.669", "Si -1.828 4.419 30.747", "C 4.583 4.060 30.117", "C 5.151 1.035 30.185", "C 1.653 5.052 30.090", "C -1.236 6.088 30.137", "C 2.263 2.050 30.066", "C -0.687 3.066 30.079", "C 3.985 7.075 30.068", "Si 4.585 4.056 28.220", "Si 5.160 1.034 28.249", "Si 1.666 5.060 28.206", "Si -1.232 6.077 28.227", "Si 2.263 2.046 28.192", "Si -0.667 3.056 28.198", "Si 3.995 7.076 28.194", "C 6.899 1.370 27.580", "C 3.416 5.393 27.573", "C 4.011 2.376 27.581", "C 0.510 6.413 27.590", "C 1.086 3.383 27.566", "C 1.676 0.363 27.572", "C -1.818 4.404 27.575", "Si 6.910 1.367 25.693", "Si 3.425 5.393 25.690", "Si 4.013 2.374 25.694", "Si 0.517 6.409 25.699", "Si 1.097 3.382 25.687", "Si 1.682 0.359 25.689", "Si -1.810 4.396 25.691", "C 2.262 6.739 25.066", "C 5.755 2.714 25.063", "C 2.846 3.714 25.064", "C 3.428 0.697 25.065", "C -0.063 4.729 25.066", "C 0.516 1.701 25.065", "C -2.973 5.734 25.060", "Si 2.270 6.737 23.174", "Si 5.761 2.709 23.172", "Si 2.853 3.714 23.173", "Si 3.435 0.693 23.173", "Si -0.055 4.724 23.173", "Si 0.525 1.700 23.173", "Si -2.964 5.730 23.171", "C 6.924 1.364 22.538", "C 3.435 5.393 22.538", "C 4.018 2.371 22.537", "C 0.528 6.401 22.538", "C 1.109 3.379 22.540", "C 1.691 0.357 22.538", "C -1.798 4.387 22.537", "Si 6.932 1.361 20.653", "Si 3.443 5.390 20.653", "Si 4.025 2.368 20.653", "Si 0.535 6.398 20.653", "Si 1.116 3.376 20.654", "Si 1.698 0.354 20.653", "Si -1.791 4.383 20.653", "C 4.608 4.047 20.025", "C 5.189 1.025 20.025", "C 1.699 5.054 20.025", "C -1.208 6.062 20.025", "C 2.281 2.032 20.025", "C -0.627 3.039 20.025", "C 4.026 7.069 20.025", "Si 4.615 4.044 18.134", "Si 5.197 1.022 18.134", "Si 1.707 5.051 18.134", "Si -1.201 6.059 18.134", "Si 2.289 2.029 18.134", "Si -0.619 3.036 18.134", "Si 4.034 7.066 18.134", "C 6.943 1.357 17.499", "C 3.453 5.386 17.499", "C 4.035 2.364 17.499", "C 0.546 6.394 17.499", "C 1.127 3.372 17.499", "C 1.709 0.350 17.499", "C -1.781 4.379 17.499", "Si 6.951 1.354 15.614", "Si 3.461 5.383 15.614", "Si 4.043 2.362 15.614", "Si 0.553 6.391 15.614", "Si 1.135 3.369 15.614", "Si 1.716 0.347 15.614", "Si -1.773 4.376 15.614", "C 2.299 6.726 14.986", "C 5.789 2.697 14.986", "C 2.881 3.704 14.986", "C 3.462 0.682 14.986", "C -0.027 4.711 14.986", "C 0.554 1.689 14.986", "C -2.935 5.719 14.987", "Si 2.307 6.723 13.095", "Si 5.796 2.694 13.095", "Si 2.889 3.701 13.095", "Si 3.470 0.679 13.095", "Si -0.019 4.708 13.095", "Si 0.562 1.686 13.095", "Si -2.927 5.716 13.095", "C 6.961 1.350 12.460", "C 3.472 5.379 12.460", "C 4.053 2.357 12.460", "C 0.564 6.387 12.460", "C 1.145 3.365 12.460", "C 1.727 0.343 12.460", "C -1.763 4.372 12.460", "Si 6.969 1.347 10.576", "Si 3.479 5.376 10.576", "Si 4.061 2.354 10.576", "Si 0.571 6.384 10.576", "Si 1.153 3.362 10.576", "Si 1.734 0.340 10.576", "Si -1.755 4.369 10.576", "C 4.644 4.033 9.947", "C 5.225 1.011 9.947", "C 1.736 5.040 9.947", "C -1.172 6.048 9.947", "C 2.317 2.018 9.947", "C -0.591 3.026 9.947", "C 4.062 7.055 9.947", "Si 4.653 4.029 8.058", "Si 5.234 1.007 8.058", "Si 1.745 5.037 8.058", "Si -1.163 6.044 8.058", "Si 2.326 2.015 8.058", "Si -0.582 3.022 8.058", "Si 0.000 0.000 8.058", "C 6.979 1.343 7.429", "C 3.489 5.372 7.429", "C 4.071 2.350 7.429", "C 0.582 6.380 7.429", "C 1.163 3.358 7.429", "C 1.745 0.336 7.429", "C -1.745 4.365 7.429", "H 6.979 1.343 6.329", "H 3.489 5.372 6.329", "H 4.071 2.350 6.329", "H 0.582 6.380 6.329", "H 1.163 3.358 6.329", "H 1.745 0.336 6.329", "H -1.745 4.365 6.329", "Si 2.723 0.577 38.501", "Si -1.895 4.585 33.981", "Si -1.147 3.115 40.607", "Si 5.134 0.645 40.177", "Si 1.075 5.121 44.798", "Si -3.041 6.784 43.099", "Si 3.301 0.007 35.443", "Si 4.075 5.127 45.480", "Si 0.935 3.061 38.329", "Si 5.266 2.321 45.052", "Si 4.095 0.303 43.100", "Si -0.132 2.646 43.514", "Si 6.308 0.003 35.994", "Si -0.373 2.467 35.495", "Si 2.582 5.628 38.727", "Hf 1.921 5.333 33.663", "Si -2.848 5.639 40.266", "Si 0.530 1.685 32.920", "Si 3.744 2.803 33.977", "H 4.682 5.982 46.504", "H -0.033 5.369 45.731", "H 5.570 1.345 46.106", "O -1.669 6.341 39.418", "O 4.189 1.105 38.942", "O -1.812 4.507 32.379", "O 0.973 3.174 32.301", "O -1.456 6.799 43.350", "O 4.284 0.619 41.539", "O -0.198 3.516 39.372", "O 3.934 2.454 32.400", "O 3.112 6.332 34.881", "O 0.597 6.231 32.418", "O -2.309 4.216 40.790", "O 1.531 0.570 32.303", "O 0.333 2.830 36.870", "O 2.706 0.207 36.932", "O -1.512 2.813 44.337", "O 4.529 5.576 43.989", "O 0.364 1.115 43.589", "O 2.037 4.218 38.206", "O 3.320 5.360 32.313", "O -3.329 6.533 41.527", "O -0.298 3.060 41.968", "O 0.750 6.397 35.579", "O 4.531 3.593 45.716", "O -1.735 6.076 34.605", "O 2.415 3.589 34.386", "O -0.612 3.828 34.651", "O 4.973 3.742 34.473", "O 3.641 1.397 34.752", "O 1.073 6.231 43.603", "O 7.156 1.427 32.349", "O 2.467 5.239 45.605", "O 0.571 1.585 34.519", "O 6.361 1.669 40.306", "O 2.599 6.696 37.516", "O 4.284 1.660 43.942", "O 1.641 6.214 39.902", "O 1.611 1.691 38.836", "O 4.065 5.404 39.271", "O 6.423 1.615 35.835", "O 0.965 3.634 44.163"]}, "notes_on_the_results": {"warnings": ["In r²SCAN a site at the interface is only 0.02 eV over the interface's lowest and gives a shift of +0.24 eV, so the shift hangs on which is taken.", "The bands still bend where they're read, so that r²SCAN's shift changes by 0.06 eV across those layers.", "At the interface, the lowest site is a distorted one only at the higher density, and the lower density's values take an undistorted one."]}, "run_times": ["r²SCAN relaxation in our DFT code, 47 runs (209 atoms): 86 to 480 s each on 16 vCPUs (AMD EPYC).", "search of the dopant's sites with the learned potential PET-MAD (209 atoms): 676 s on 16 vCPUs (AMD EPYC).", "r²SCAN single point in our DFT code, 21 runs (209 atoms): 41 to 473 s each on 16 vCPUs (AMD EPYC).", "HSE06 single point in our DFT code, 5 runs (209 atoms): 170 to 191 s each on 32 vCPUs (AMD EPYC).", "HSE06 single point in our DFT code, 5 runs (209 atoms): 134 to 175 s each on 16 vCPUs (AMD EPYC).", "r²SCAN relaxation in our DFT code, 5 runs (627 atoms): 175 to 1,194 s each on 32 vCPUs (AMD EPYC).", "r²SCAN single point in our DFT code, 5 runs (627 atoms): 201 to 642 s each on 32 vCPUs (AMD EPYC).", "r²SCAN band edges of a bulk crystal in our DFT code, 2 runs (8 atoms): 5 to 8 s each on 16 vCPUs (AMD EPYC).", "HSE06 band edges of a bulk crystal in our DFT code (8 atoms): 15 s on 16 vCPUs (AMD EPYC)."]}